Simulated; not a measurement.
{"formula": "CsSr2PuO5", "space_group": "Immm", "property": "magnetic ordering temperature, exchange couplings and magnons", "method": {"name": "r²SCAN+U (U = 1 eV on Pu) fit to collinear orders' energies, with a classical Monte Carlo", "program": "The DFT code and UppASD 6.0.2", "known_error": "Our tests had too few crystals with such spins to give its error."}, "notes": ["These values belong to the calculated collinear order, which may well not be the real one, and another order would have others.", "The couplings are from the energies of collinear orders, with the relaxed crystal held. 16 runs were made, in cells of up to 36 atoms. The k-meshes have 15 to 36 points. The order's distortion, which is averaged out of the structure, is left out of these runs too. It lowers the calculated order, so the model can understate that order's stability and its ordering temperature.", "The Curie–Weiss temperature is much rougher than an ordering temperature, and can have the wrong sign where couplings compete.", "With the same couplings, quantum spins S would have mean-field and Curie–Weiss temperatures (S + 1)/S times as large as these classical ones.", "With a U the couplings and magnons may still be too strong. Classical spins order too low, which can hide that in the temperature.", "The remaining notes are on the crystal's structure and ground state.", "With spin–orbit coupling a gap in r²SCAN+U is usually too narrow, so it needn't be nearer the real one than the gap without.", "r²SCAN+U can choose the wrong magnetic order, or give one to a crystal that really has none."], "caution": "Some of these results are doubtful; see the notes after them.", "structure": {"cell": {"a": 4.364, "b": 6.471, "c": 11.604}, "sites": [["Cs", "2a", 0, 0, 0], ["Sr", "4j", 0.5, 0, 0.276], ["Pu", "2c", 0.5, 0.5, 0], ["O", "2d", 0.5, 0, 0.5], ["O", "8l", 0, 0.2155, 0.3619]], "relaxed_in": "r²SCAN+U (U = 1 eV on Pu)", "starting_structure": "a calculated one from the Alexandria database"}, "values": {"neel_temperature_K": null}, "ground_state": {"method": "r²SCAN+U", "program": "dft", "energy_above_hull_meV_per_atom": 6, "magnetic_order": "antiferromagnetic"}, "notes_on_the_results": {"notes": ["Because of the f moments of Pu, none of the figures below is given as a value.", "They are fitted to E = −Σ J e·e over pairs of unit vectors, so a positive J favours parallel spins. There are 5 couplings, out to 8.7 Å, which take in those of longer bonds. The fit misses the energies by 0.00 meV per spin, where those energies span 11 meV per spin. The spins are Pu 3.0 μB, by the orders' net moments. Spin–orbit coupling is left out, and the functional describes the f moments of Pu badly, so what follows may be far from the truth.", "The chief couplings in meV, each with the first atom's number of such neighbours and how their spins lie: Pu–Pu −5.28 (2 at 4.36 Å, opposed), +0.02 (2 at 6.47 Å, opposed), −0.04 (8 at 6.99 Å, half opposed), 0.00 (4 at 7.80 Å, parallel), −0.04 (2 at 8.73 Å, parallel).", "All of one atom's couplings add up to: Pu +10.5 meV. In such a sum each counts as positive where it favours this order. In the model, parallel spins lie 11 meV per spin above this order, with the structure held.", "Cooled in UppASD, the model ends in a spiral or canted state, 0.01 meV per spin below this order. That gain is 0.3% of the cooled state's energy. In that state the Pu–Pu pairs at 6.99 Å that are opposed in this order have a mean cosine of 0.00, and the Pu–Pu pairs at 6.99 Å that are parallel in this order have a mean cosine of 0.00.", "In a classical Monte Carlo (UppASD) the cooled state orders at 1.9 K, against 41 K in mean field. That state isn't the collinear order that was calculated. Its couplings of over a twentieth of the strongest join the spins only into chains. The Monte Carlo's figure then rests on what little holds the order together, and on the shape of the sample that was simulated, so it isn't given as a value. Whether and where the real crystal orders would also depend on quantum fluctuations and on the anisotropy, which is left out. The Curie–Weiss temperature is −42 K for these classical spins.", "The remaining notes are on the crystal's structure and ground state.", "The ground state's moments on plutonium are the spins alone, without the orbital moments that spin–orbit coupling brings. The real moments on plutonium, and their order, may be quite different, or they may vanish.", "An order of the f orbitals strains the crystal by up to 0.6% and shifts atoms by up to 0.04 Å, which is averaged out in the structure that is given."]}, "run_times": {"this_property": ["r²SCAN+U single point, 8 runs (18 atoms, spin-polarised): from 73 s to 2.9 min (both of those: 36 k-points) on 4 vCPUs (Intel Xeon), summing to 16 min.", "r²SCAN+U single point, 8 runs (36 atoms, spin-polarised): from 61 s (18 k-points) to 3.1 min (20 k-points) on 16 vCPUs (Intel Xeon), summing to 15 min.", "UppASD, classical Heisenberg Monte Carlo temperature scan with the model's ground state (2 spins and 18 couplings per cell, supercells of some thousands of spins): 34 s on 16 vCPUs (AMD EPYC).", "Together these used 5.1 vCPU-hours."]}}